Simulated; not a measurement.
{"formula": "Fe3Zn4", "space_group": "P6_3/m", "property": "magnetic ground state among collinear orders", "method": {"name": "r²SCAN", "program": "dft", "known_error": "On metals of V to Ni other than oxides and halides in our tests, it told rightly whether a magnet has a net moment or is an antiferromagnet in 82 of 96, made strong magnets' net moments 14% too large on average, and gave moments to 13 of 22 that have no magnetic order. Its competing phases and elements may have used any of our builds. Put on one zero, their energies agreed within 0.13 meV per atom in nine of ten, but about one magnetic run in fifty ended in another state."}, "notes": ["The moments are spins alone, and a site's is that within a sphere whose radius is about 0.4 of its atom's shortest bond.", "A label such as Zn1 counts that element's sites, in the structure's order.", "Moments that are too large can reverse the polarisation's sign, as they do in iron.", "r²SCAN puts the magnetic metals Cr, Fe and Co too low in energy beside many of their compounds, so one that has been made can seem unstable, most of all where that element is among its competing phases.", "In our tests r²SCAN made most magnetic metals' net moments too large, a few by over half. A weak moment can be several times too large, and even a large one may not be real."], "caution": "Some of these results are doubtful; see the notes after them.", "values": {"magnetic_order": "ferromagnetic", "kind_of_order_is_decided_in_this_method": true, "net_moment_μB_per_formula_unit": 7.8, "magnetisation_T": 1.02, "site_moments_μB": {"Fe": 2.76, "Zn1": -0.07, "Zn2": -0.04}, "spin_polarisation_at_fermi_level_percent": -19, "list_of_orders": [{"order": "parallel spins", "energy_meV_per_magnetic_atom": 0}, {"order": "spins opposed in none of the Fe–Fe pairs at 2.54 Å and 1/3 at 2.63 Å", "energy_meV_per_magnetic_atom": 76}, {"order": "spins opposed in none of the Fe–Fe pairs at 2.54 Å and half at 2.63 Å", "energy_meV_per_magnetic_atom": 123}, {"order": "spins opposed in 2/3 of the Fe–Fe pairs at 2.54 Å and none at 2.63 Å", "energy_meV_per_magnetic_atom": 174}]}, "structure": {"cell": {"a": 6.943, "c": 4.289}, "sites": [["Fe", "6h", 0.4849, 0.1018, 0.25], ["Zn", "2c", "1/3", "2/3", 0.25], ["Zn", "6h", 0.0519, 0.8063, 0.25]], "relaxed_in": "r²SCAN", "starting_structure": "a calculated one from the Open Quantum Materials Database"}, "ground_state": {"method": "r²SCAN", "program": "dft", "energy_above_hull_meV_per_atom": 33}, "notes_on_the_results": {"notes": ["By their coarse meshes of k-points, the list's energies can be several meV off.", "The polarisation is averaged over about 0.1 eV, and is negative since it favours the minority spin.", "This is the lowest state found from ten collinear starts. The list's distances and energies, per Fe, are from rougher runs with fewer k-points, on the structure relaxed from parallel spins. With the two compared states relaxed and with the full k-points, the best other state lies 58 meV per Fe higher. The list leaves out further states, from +220 up."]}}